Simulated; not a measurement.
{"formula": "Co2MnAl", "space_group": "Fm-3m", "property": "orbital make-up of the electronic states", "method": {"name": "r²SCAN, with Löwdin's projections of the states", "program": "our DFT code", "known_error": "In our tests on 61 crystals, our DFT code and VASP agreed within 0.05 eV on a centre and 1 point on a share nine times in ten, but another choice of orbitals often changes a share by 10 to 60% of itself, and typically moves a centre by 0.1 eV, or by 0.3 for an early metal's d and 0.7 for a metal's p."}, "notes": ["Our DFT code projects the states on free atoms' orbitals, made orthogonal by Löwdin's method, and our own script averages over energy, so counts and shares are approximate.", "A shell's centre is the mean energy of the middle 80% of its filled states, over all its element's atoms, and its marks are the means around their 10% and 90% points. Its count includes its share of the bonds, so a formally empty shell has one too.", "Energies are from the Fermi level, and states are counted down to −12 eV, or −17 for Al 3p. A shell may have gaps between its marks, so its centre is a mean and needn't be a level. Weight in a distant band can pull a mark far out, and the centre too.", "Densities of states are of both spins, and are converged to about 5%, except beside narrow peaks and in dips. Those at the Fermi level are averaged over about 0.1 eV, so beside a steep edge they take in its tail.", "The rest of the states lies in shells that aren't named, such as most elements' outer s, or in no orbital, as between the atoms. Most metals' empty p shells aren't projected on, so their neighbours' counts and shares take in part of that weight.", "The remaining notes are on the crystal's structure and ground state.", "r²SCAN can give a metal moments that are too large, or that the real one lacks, and can choose the wrong order."], "values": {"filled_shells": {"Co 3d": {"electrons_per_atom": 8.0, "centre_eV": -1.62, "lower_mark_eV": -3.5, "upper_mark_eV": -0.5}, "Mn 3d": {"electrons_per_atom": 5.8, "centre_eV": -2.12, "lower_mark_eV": -4.2, "upper_mark_eV": -0.6}, "Al 3p": {"electrons_per_atom": 2.6, "centre_eV": -3.45, "lower_mark_eV": -6.2, "upper_mark_eV": -1.0}}, "states_at_the_fermi_level_per_eV_per_atom": 0.41, "mean_states_per_eV_per_atom_in_ranges_from_the_fermi_level": {"−1.5 to 0 eV": 1.94, "−0.3 to 0 eV": 0.95, "0 to 0.3 eV": 0.38, "0 to 1.5 eV": 0.24}, "shares_at_the_fermi_level_percent": {"Co 3d": 63, "Mn 3d": 23, "Al 3p": 7, "the rest": 7}, "states_at_the_fermi_level_per_eV_per_atom_of_its_element": {"Co 3d": 0.51, "Mn 3d": 0.39, "Al 3p": 0.11}}, "structure": {"cell": {"a": 5.661}, "sites": [["Co", "8c", 0.25, 0.25, 0.25], ["Mn", "4a", 0, 0, 0], ["Al", "4b", 0.5, 0.5, 0.5]], "relaxed_in": "r²SCAN", "starting_structure": "a calculated one from the Materials Project"}, "ground_state": {"method": "r²SCAN", "program": "our DFT code", "energy_above_hull_meV_per_atom": 0, "magnetic_order": "ferromagnetic"}, "notes_on_the_results": {"notes": ["Within 1.5 eV of the Fermi level the density of states, per eV and atom and averaged over about 0.1 eV, is highest (3.29) at −0.95 eV. It stays above half of that from −1.58 to −0.43 eV. Within 1.5 eV of the Fermi level it is lowest (0.16) at the upper end of that range."]}, "run_times": {"this_property": ["Our DFT code, r²SCAN single point with density of states (4 atoms, 11×11×11 k-mesh, 20×20×20 k-mesh for the density of states, spin-polarised): 16 s on 4 vCPUs (AMD EPYC)."]}}